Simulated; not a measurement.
{"formula": "AgScF4", "space_group": "P2_1/c", "property": "phonon spectrum", "method": {"name": "harmonic phonons by finite displacements in r²SCAN", "program": "The DFT code for the forces and phonopy 4.13 for the interpolation, with our own scripts for the force constants and sums", "known_error": "In our tests of r²SCAN on insulators without moments, the highest optical frequency at Γ, without any longitudinal shift, was typically 1.3% from the measured one (91 crystals) and the entropy at 298 K 1.2% (62), with nine in ten within about 6 and 4%, but one soft polar mode was 30% too low."}, "notes": ["The force constants are from frozen waves at 8 distinct wavevectors, on a superlattice that is at least 10 Å across.", "The LO–TO splitting is from Born charges and ε∞ found by perturbation theory with r²SCAN.", "The optical frequencies at Γ are without the shift of the longitudinal modes.", "The sums over the modes are given whether or not the crystal survives to each temperature, and leave out anharmonicity and thermal expansion.", "An instability between the calculated wavevectors could be missed, as could a weak one to a uniform strain.", "The Debye temperature is that of a Debye spectrum with the same mean frequency, and can lie far from the usual one, which rests on the sound waves.", "The dispersion's lines are in the reciprocal axes of the conventional cell, and run from Γ up to the wave that doubles the primitive cell. A point with * is interpolated, which is least sure for the lowest branches, and can make a real mode imaginary. At ζ = 0 the longitudinal modes have their shift for that direction.", "Wavevectors q are in the reciprocal axes of the conventional cell.", "The remaining notes are on the crystal's structure and ground state.", "r²SCAN puts Cu's and Ag's filled d levels too high, so such a compound's gap is typically 1 to 2 eV too narrow, and can close."], "structure": {"cell": {"a": 5.923, "b": 5.212, "c": 5.621, "beta": 99.41}, "sites": [["Ag", "2a", 0, 0, 0], ["Sc", "2d", 0.5, 0, 0.5], ["F", "4e", 0.1905, 0.1426, 0.3977], ["F", "4e", 0.3978, 0.6931, 0.2809]], "relaxed_in": "r²SCAN", "starting_structure": "a calculated one from the Open Quantum Materials Database"}, "values": {"has_imaginary_modes": false, "highest_frequency_cm-1": 630, "optical_frequencies_at_gamma_cm-1": [23, 26, 56, 64, 82, 92, 94, 109, 132, 146, 151, 161, 166, 174, 183, 196, 203, 226, 258, 269, 273, 275, 287, 390, 401, 404, 422, 423, 434, 481, 489, 495, 558], "highest_longitudinal_frequency_at_gamma_cm-1": 630, "frequencies_at_zone_boundary_cm-1": {"q = (1/2, 1/2, 1/2)": [15, 15, 37, 37, 62, 62, 102, 102, 106, 106, 119, 119, 142, 142, 149, 149, 178, 178, 211, 211, 230, 230, 271, 271, 286, 286, 420, 420, 425, 425, 428, 428, 500, 500, 536, 536], "q = (1/2, 1/2, 0)": [21, 21, 51, 51, 67, 67, 73, 73, 98, 98, 133, 133, 142, 142, 170, 170, 190, 190, 218, 218, 244, 244, 284, 284, 306, 306, 340, 340, 420, 420, 433, 433, 514, 514, 561, 561], "q = (0, 1/2, 1/2)": [22, 22, 53, 53, 69, 69, 95, 95, 103, 103, 123, 123, 145, 145, 156, 156, 168, 168, 224, 224, 234, 234, 254, 254, 277, 277, 419, 419, 426, 426, 427, 427, 508, 508, 537, 537], "q = (1/2, 0, 0)": [22, 31, 43, 46, 64, 67, 80, 94, 96, 118, 120, 125, 136, 140, 145, 161, 175, 188, 197, 204, 221, 248, 269, 271, 278, 286, 392, 403, 419, 422, 424, 434, 463, 500, 560, 622], "q = (0, 0, 1/2)": [22, 22, 48, 48, 73, 73, 78, 78, 116, 116, 117, 117, 152, 152, 185, 185, 191, 191, 221, 221, 236, 236, 276, 276, 318, 318, 324, 324, 432, 432, 437, 437, 498, 498, 573, 573], "q = (1/2, 0, 1/2)": [24, 24, 45, 45, 75, 75, 91, 91, 104, 104, 120, 120, 147, 147, 183, 183, 194, 194, 215, 215, 249, 249, 263, 263, 311, 311, 326, 326, 427, 427, 435, 435, 519, 519, 562, 562], "q = (0, 1/2, 0)": [25, 25, 43, 43, 69, 69, 89, 89, 99, 99, 138, 138, 141, 141, 174, 174, 189, 189, 210, 210, 243, 243, 277, 277, 307, 307, 340, 340, 427, 427, 435, 435, 500, 500, 572, 572]}, "dispersion_cm-1": {"(ζ, 0, 0)": {"ζ = 0": [0, 0, 0, 23, 46, 56, 63, 82, 95, 104, 109, 132, 151, 158, 161, 168, 174, 183, 196, 203, 226, 258, 270, 273, 275, 287, 390, 404, 409, 422, 425, 434, 481, 489, 558, 627], "ζ = 1/4*": [21, 23, 38, 41, 47, 63, 73, 85, 94, 109, 112, 129, 141, 147, 161, 161, 184, 187, 188, 204, 224, 255, 268, 269, 281, 285, 391, 406, 410, 422, 424, 434, 473, 494, 559, 625], "ζ = 1/2": [22, 31, 43, 46, 64, 67, 80, 94, 96, 118, 120, 125, 136, 140, 145, 161, 175, 188, 197, 204, 221, 248, 269, 271, 278, 286, 392, 403, 419, 422, 424, 434, 463, 500, 560, 622]}, "(0, ζ, 0)": {"ζ = 0": [0, 0, 0, 26, 27, 56, 66, 82, 92, 98, 111, 132, 146, 151, 166, 169, 174, 183, 196, 226, 241, 258, 269, 275, 284, 287, 396, 401, 404, 422, 423, 469, 489, 495, 558, 580], "ζ = 1/4*": [24, 24, 31, 52, 57, 66, 70, 78, 95, 107, 114, 133, 137, 151, 173, 180, 182, 186, 189, 225, 244, 252, 264, 281, 283, 296, 366, 382, 413, 426, 430, 454, 497, 497, 563, 578], "ζ = 1/2": [25, 25, 43, 43, 69, 69, 89, 89, 99, 99, 138, 138, 141, 141, 174, 174, 189, 189, 210, 210, 243, 243, 277, 277, 307, 307, 340, 340, 427, 427, 435, 435, 500, 500, 572, 572]}, "(0, 0, ζ)": {"ζ = 0": [0, 0, 0, 23, 28, 59, 63, 82, 95, 96, 109, 132, 151, 158, 161, 174, 178, 183, 196, 203, 253, 258, 273, 275, 287, 293, 390, 401, 404, 422, 434, 477, 481, 489, 558, 576], "ζ = 1/4*": [17, 22, 37, 47, 55, 62, 77, 85, 93, 101, 116, 133, 145, 157, 167, 178, 186, 196, 204, 206, 245, 263, 263, 283, 284, 297, 364, 371, 416, 431, 435, 457, 487, 500, 564, 575], "ζ = 1/2": [22, 22, 48, 48, 73, 73, 78, 78, 116, 116, 117, 117, 152, 152, 185, 185, 191, 191, 221, 221, 236, 236, 276, 276, 318, 318, 324, 324, 432, 432, 437, 437, 498, 498, 573, 573]}}, "density_of_states": {"bin_width_cm-1": 40, "percent_of_modes": [7, 11, 11, 11, 10, 8, 9, 5, 2, 2, 11, 2, 4, 4, 3, 0]}, "mean_frequency_cm-1": 236, "mean_frequency_by_element_cm-1": {"Ag": 73, "Sc": 299, "F": 262}, "debye_temperature_of_the_mean_frequency_K": 454, "widest_gap_cm-1": 0, "zero_point_energy_meV_per_atom": 44.0, "vibrational_free_energy_meV_per_atom": {"50 K": 43, "100 K": 39, "200 K": 20, "298 K": -7, "600 K": -132, "1000 K": -355}, "vibrational_entropy_J_per_K_mol_atoms": {"50 K": 5.1, "100 K": 11.7, "200 K": 22.8, "298 K": 30.9, "600 K": 47.1, "1000 K": 59.5}, "isochoric_heat_capacity_J_per_K_mol_atoms": {"50 K": 6.7, "100 K": 12.6, "200 K": 19.0, "298 K": 21.7, "600 K": 24.0, "1000 K": 24.6}, "isochoric_specific_heat_at_298_K_J_per_g_K": 0.569, "mean_on_site_force_constant_N_per_m": {"Ag": 60, "Sc": 303, "F": 102}, "rms_displacement_along_one_axis_at_298_K_Å": {"Ag": 0.24, "Sc": 0.103, "F": 0.151}, "rms_displacement_along_one_axis_at_0_K_Å": {"Ag": 0.062, "Sc": 0.045, "F": 0.072}, "rms_displacement_by_axis_at_298_K_Å": {"Ag": {"a": 0.28, "b": 0.249, "c": 0.202}, "Sc": {"a": 0.121, "b": 0.095, "c": 0.093}, "F": {"a": 0.153, "b": 0.153, "c": 0.146}}}, "ground_state": {"method": "r²SCAN", "program": "dft", "energy_above_hull_meV_per_atom": 25, "magnetic_order": "none"}, "notes_on_the_results": {"notes": ["The zone's boundary is listed only where a wave doubles the cell. The softest mode there has 96% of its kinetic energy on Ag. Ag moves furthest.", "The spectrum has no gap wider than 6 cm⁻¹."]}, "run_times": {"this_property": ["r²SCAN single point, 25 runs (12 atoms, 128 k-points): 10 to 51 s each on 4 vCPUs, summing to 12 min.", "r²SCAN single point, 67 runs (24 atoms): from 9 s (4×4×4 k-mesh) to 42 s (64 k-points) on 16 vCPUs, summing to 23 min.", "r²SCAN DFPT permittivity and Born charges with their ground state (12 atoms, 90 k-points, further k-points of its own for the field's response): 20 s on 16 vCPUs (Intel Xeon).", "phonopy, phonon spectrum and thermal properties from given force constants (12 atoms): 3 s on 4 vCPUs (AMD EPYC).", "phonopy, phonon density of states from given force constants (12 atoms): 2 s on 4 vCPUs (AMD EPYC).", "phonopy, phonon dispersion from given force constants (12 atoms): 1 s on 4 vCPUs (AMD EPYC).", "Together these used 7.1 vCPU-hours."]}}